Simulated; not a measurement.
{"formula": "YMnRuP2", "space_group": "I-4m2", "property": "magnetic ground state among collinear orders", "method": {"name": "r²SCAN", "program": "dft", "known_error": "On metals of V to Ni other than oxides and halides in our tests, it told rightly whether a magnet has a net moment or is an antiferromagnet in 82 of 96, made strong magnets' net moments 14% too large on average, and gave moments to 13 of 22 that have no magnetic order. Its competing phases and elements may have used any of our builds. Put on one zero, their energies agreed within 0.13 meV per atom in nine of ten, but about one magnetic run in fifty ended in another state."}, "notes": ["The moments are spins alone, and a site's is that within a sphere whose radius is about 0.4 of its atom's shortest bond.", "Plain r²SCAN's moments in the antiferromagnetic metals that we tested were about right where the measured ones are large, but 1 to 2 μB too high where those are about 2 μB or less. Plain r²SCAN also gives moments, small or large, to many metals that have no magnetic order."], "caution": "Some of these results are doubtful; see the notes after them.", "values": {"magnetic_order": "antiferromagnetic", "kind_of_order_is_decided_in_this_method": true, "net_moment_μB_per_formula_unit": 0.0, "site_moments_μB": {"Mn": [3.09, -3.09]}, "list_of_orders": [{"order": "the ground state's order (spins opposed in half of the Mn–Mn pairs at 3.95 Å and half at 5.69 Å)", "energy_meV_per_magnetic_atom": -173}, {"order": "spins opposed in all of the Mn–Mn pairs at 3.95 Å and half at 5.69 Å", "energy_meV_per_magnetic_atom": -137}, {"order": "spins opposed in none of the Mn–Mn pairs at 3.95 Å and all at 5.69 Å", "energy_meV_per_magnetic_atom": -25}, {"order": "parallel spins", "energy_meV_per_magnetic_atom": 0}]}, "structure": {"cell": {"a": 3.915, "c": 10.042}, "sites": [["Y", "2a", 0, 0, 0], ["Mn", "2c", 0, 0.5, 0.25], ["Ru", "2d", 0, 0.5, 0.75], ["P", "4e", 0, 0, 0.3838]], "relaxed_in": "r²SCAN", "starting_structure": "a calculated one from the Alexandria database"}, "ground_state": {"method": "r²SCAN", "program": "dft", "energy_above_hull_meV_per_atom": 146}, "notes_on_the_results": {"notes": ["By their coarse meshes of k-points, the list's energies can be several meV off.", "Spins are opposed in half of the Mn–Mn pairs at 3.92 Å and in all at 5.54 Å. The spins form alternating (101) layers, 3.6 Å apart.", "This is the lowest state found from ten collinear starts. The list's distances and energies, per Mn, are from rougher runs with fewer k-points, on one structure close to the final one. With the two compared states relaxed and with the full k-points, this state lies 166 meV per Mn below parallel spins.", "In its magnetic order, a distortion strains the crystal by up to 0.3% and shifts atoms by up to 0.04 Å, which is averaged out in the structure that is given."]}}